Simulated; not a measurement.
{"formula": "K4CrO4(NO3)2", "space_group": "P2_1/c", "property": "effective masses", "method": {"name": "r²SCAN without spin–orbit coupling or phonons, as the bare bands' conductivity masses, averaged over each edge's carriers at 300 K", "program": "The DFT code and BoltzTraP2 26.3.1"}, "notes": ["A carrier's mass is the harmonic mean over directions.", "The distance to the next band is the least at one k-point, among the states within 0.1 eV of the edge.", "A density-of-states mass gives the effective density of states at 300 K, and can lie under the conductivity mass where a band isn't parabolic.", "Values are capped at 50 mₑ. A heavier mass is only rough, and the interpolation's noise can make it far too light.", "Coordinates of k are in the reciprocal axes of the conventional cell.", "The remaining notes are on the crystal's structure and ground state.", "In a chromate or an alkali metal's vanadate, the gap in r²SCAN can be too wide, as four were by 15 to 23% in our tests."], "caution": "Some of these results are doubtful; see the notes after them.", "values": {"electron_mass_mₑ": 42, "electron_masses_by_direction_mₑ": {"along c": 26, "along b": 44, "normal to the bc plane": "over 50"}, "electron_density_of_states_mass_mₑ": 20, "effective_density_of_conduction_states_at_300_K_per_cm3": 2.3e+21, "conduction_bottom_at": "near k = (0.17, 0, 0.39)", "distance_to_the_next_conduction_band_eV": 0.0, "hole_mass_mₑ": 12, "hole_masses_by_direction_mₑ": {"along b": 7.1, "along c": 8.9, "normal to the bc plane": "over 50"}, "hole_density_of_states_mass_mₑ": 8.6, "effective_density_of_valence_states_at_300_K_per_cm3": 6.3e+20, "valence_top_at": "Γ", "distance_to_the_next_valence_band_eV": 0.0}, "structure": {"cell": {"a": 10.083, "b": 11.1, "c": 9.745, "beta": 106.08}, "sites": [["K", "4e", 0.0781, 0.1273, 0.1076], ["K", "4e", 0.0957, 0.6264, 0.1126], ["K", "4e", 0.358, 0.1227, 0.5344], ["K", "4e", 0.3623, 0.6164, 0.5318], ["Cr", "4e", 0.2052, 0.6158, 0.8089], ["N", "4e", 0.1488, 0.1285, 0.7969], ["N", "4e", 0.4946, 0.1427, 0.2292], ["O", "4e", 0.1407, 0.6172, 0.6347], ["O", "4e", 0.1406, 0.501, 0.8755], ["O", "4e", 0.1434, 0.2265, 0.8588], ["O", "4e", 0.1488, 0.1279, 0.6681], ["O", "4e", 0.1526, 0.0311, 0.8625], ["O", "4e", 0.1631, 0.7415, 0.875], ["O", "4e", 0.373, 0.6009, 0.846], ["O", "4e", 0.3927, 0.5881, 0.2304], ["O", "4e", 0.4191, 0.1278, 0.1034], ["O", "4e", 0.4561, 0.2129, 0.3109]], "relaxed_in": "r²SCAN", "starting_structure": "a measured one from the Crystallography Open Database"}, "ground_state": {"method": "r²SCAN", "program": "dft", "energy_above_hull_meV_per_atom": 0, "magnetic_order": "none"}, "notes_on_the_results": {"notes": ["Electrons, whose edge lies at a point near k = (0.17, 0, 0.39): 25.6 mₑ along c, 44.2 along b and 110 normal to the bc plane, with a harmonic mean of 42.2. Their density-of-states mass, with all bands and valleys, is 20.1 mₑ. At the edge's own wavevector, the next band lies 0.02 eV higher. Among the states within 0.1 eV of the edge, that vertical distance falls to zero.", "Holes, whose edge lies at Γ: 7.14 mₑ along b, 8.92 along c and 560 normal to the bc plane, with a harmonic mean of 11.8. Their density-of-states mass, with all bands and valleys, is 8.61 mₑ. At the edge's own wavevector, the next band lies 0.06 eV lower. Among the states within 0.1 eV of the edge, that vertical distance falls to zero.", "HSE06 puts the valence top at zone-boundary point k = (0.5, 0, 0), so the holes' masses may differ from these."], "on_the_method": {"known_error": "We have no test on bands as narrow as its electrons' and holes', whose masses depend strongly on the functional, and whose real carriers often hop as small polarons."}}, "run_times": {"this_property": ["r²SCAN single point with band energies, 6 runs (68 atoms, 8 k-points): from 16 s (bands at 1 k-point) to 6.4 min (bands at 320 k-points) on 16 vCPUs (Intel Xeon), summing to 15 min.", "BoltzTraP2, band interpolation and Boltzmann transport (68 atoms, 28 bands, 136 irreducible k-points): 6 s on 4 vCPUs (AMD EPYC).", "Together these used 3.9 vCPU-hours."]}}